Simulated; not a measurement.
{"formula": "CsRb3Au6S5", "space_group": "P31m", "property": "spin–orbit splittings at the band edges", "method": {"name": "r²SCAN with spin–orbit coupling", "program": "dft", "known_error": "In our tests on 11 semiconductors with no atom heavier than tellurium, r²SCAN's split-off energies were typically 5% under the measured ones (in Carrier and Wei, arXiv:cond-mat/0403409), while its gaps are usually too narrow, and its spin splittings have had only one test against measurement (Sakano et al., arXiv:1205.3005)."}, "notes": ["The bands, and so the gap, were made self-consistent with spin–orbit coupling, with no atom moved.", "Coordinates of k are in the reciprocal axes of the conventional cell.", "The remaining notes are on the crystal's structure and ground state.", "The gap in r²SCAN+rVV10 is typically 20 to 30% too narrow, by our tests.", "With spin–orbit coupling a gap in r²SCAN+rVV10 is usually too narrow, so it needn't be nearer the real one than the gap without."], "structure": {"cell": {"a": 9.945, "c": 5.11}, "sites": [["Cs", "1a", 0, 0, 0], ["Rb", "3c", 0.4007, 0, 0.3115], ["Au", "6d", 0.1724, 0.717, 0.7833], ["S", "2b", "1/3", "2/3", 1.0445], ["S", "3c", 0.7445, 0, 0.5152]], "relaxed_in": "r²SCAN+rVV10", "starting_structure": "a calculated one, made by putting other elements into a structure from the Materials Project or the Crystallography Open Database and relaxing it with the learned potential PET-OMat"}, "values": {"r²SCAN_gap_without_the_coupling_eV": 2.44, "r²SCAN_gap_with_the_coupling_eV": 2.27, "valence_top_at": "A", "conduction_bottom_at": "near k = (0.33, 0.33, 0.06)", "valence_spin_splitting_meV": 0, "valence_spin_splitting_coefficient_α_eV_Å": "under 0.05", "conduction_spin_splitting_meV": 2}, "ground_state": {"method": "r²SCAN+rVV10", "program": "dft", "energy_above_hull_meV_per_atom": 12, "magnetic_order": "none"}, "notes_on_the_results": {"notes": ["Without the coupling, neither edge is a threefold level that lies clear of the other bands, so no split-off energy is given.", "Spins at the valence edge: the band's two branches lie within 1 meV of each other. Near A they have no splitting that is linear in k, or one with a coefficient under 0.05 eV Å. The fit gives about 0.028, which is too small to be resolved here.", "Spins at the conduction edge: the band's two branches lie 1.8 meV apart. The edge is a valley away from the k-points at which time reversal makes them meet, so it has no linear coefficient. Of such points the band comes nearest to the edge at M, 156 meV higher, near which its branches part by 2αk, with α of 0.15 eV Å roughly along [0 1 1], 0.09 along [2 1 0], and next to nothing at right angles to both."]}, "run_times": {"this_property": ["r²SCAN single point, 2 runs (15 atoms): 7 s (24 k-points) and 18 s (128 k-points) on 4 vCPUs (AMD EPYC).", "r²SCAN single point with band energies, 2 runs (15 atoms, 24 k-points): 11 s (bands at 46 k-points) and 19 s (bands at 42 k-points) on 16 vCPUs.", "r²SCAN single point with band energies (15 atoms, 24 k-points, bands at 22 k-points): 17 s on 4 vCPUs (AMD EPYC).", "r²SCAN+SOC single point with band energies (15 atoms, 24 k-points, with a search for the band edges over many further k-points): 46 s on 16 vCPUs (AMD EPYC).", "Together these used 23 vCPU-minutes."]}}